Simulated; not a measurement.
{"formula": "ZnSiP", "space_group": "C2/m", "property": "lattice thermal conductivity", "of": {"temperature_K": 300}, "method": {"name": "the phonons' Boltzmann equation with three-phonon, four-phonon and isotope scattering but none by electrons, and wave-like tunnelling between branches, on forces from r²SCAN", "program": "The DFT code, phono3py 4.13 and FourPhonon 1.3, with our own scripts for the force constants", "known_error": "In our test of r²SCAN near 300 K on 44 crystals that are bonded in three dimensions, it lay typically 13% above single crystals' measured values and 50% above polycrystals', and one in ten was off by a factor of 2. None of those was a metal or a magnet, or held hydrogen."}, "notes": ["The conductivity is a mean over directions, for the perfect lattice as it is at 0 K, whether or not that survives to this temperature.", "The force constants were fitted to the forces in 244 randomly displaced supercells, without the long-range forces of Born charges, which need a gap.", "In r²SCAN the crystal has no gap, or one of under 0.1 eV. Heat that electrons carry, which is most of a good metal's, is left out, and so is their scattering of phonons. In our test, InAs, InSb and black phosphorus, whose calculated gaps are under 0.1 eV, came within 13% of their measured conductivities. Cu, TiC and θ-TaN came within 15% of the lattice's part in published calculations that have that scattering, but W was 4 times as high. Al was about 2 to 3.5 times as high as published even without it. TiN, HfN, TaC and NbC, which were checked for their high values, were 4 to 9 times as high as published lattice parts.", "The strongest bonds set the cubic forces' share, which says little of a loosely held atom.", "The carriers' medians are weighted by the heat that each mode carries, and that of the free path needn't be the product of the other two. These medians follow whichever modes still carry the heat, so more scattering can raise them.", "The carriers' speed along a direction is only its part that way, and the figures that name no direction are of the mean.", "Branches are counted from the lowest at each wavevector.", "The phonons' mesh has 2,142 wavevectors, and a listed mode's share of the heat is that of all its equivalent wavevectors together. The modes nearest Γ also stand for the longer waves that the mesh misses, so their shares, and those of the lowest frequencies, depend on the mesh. The four-phonon rates are sampled at random, so the lifetime and share of a mode that is scattered mostly that way can be far off.", "Tunnelling between branches is in the conductivity, and is left out of the shares of the heat and of the medians.", "The grains' walls are taken to scatter every phonon. The values by axis within one grain include tunnelling.", "The crystal is taken as perfectly ordered, and any mixing of its elements on one kind of site, as in a solid solution, would usually lower the conductivity, and greatly if their masses differ widely.", "The heat capacity and the diffusivity too are the vibrations' alone.", "The supercells' electrons are smeared by 0.2 eV, which weakens any anomaly that comes from the Fermi surface.", "Wavevectors q are in the reciprocal axes of the conventional cell."], "caution": "Some of these results are doubtful; see the notes after them.", "values": {"conductivity_W_per_m_K": 14, "conductivity_by_axis_W_per_m_K": {"a": 17, "b": 21, "c": 4.1}, "principal_conductivities_W_per_m_K": [2.9, 17, 21], "isotopically_pure_conductivity_W_per_m_K": 14, "conductivity_in_100_nm_grains_W_per_m_K": 9.3, "conductivity_by_axis_within_one_100_nm_grain_W_per_m_K": {"a": 12, "b": 14, "c": 2.8}, "frequency_below_which_heat_is_carried_in_100_nm_grains_cm-1": {"50%": 130, "90%": 278}, "percent_of_heat_by_the_lowest_three_branches_in_100_nm_grains": 27, "lattice_thermal_diffusivity_mm2_per_s": 7.4, "isochoric_heat_capacity_MJ_per_m3_K": 1.87, "heat_carriers": {"median_free_path_nm": 32, "median_speed_km_per_s": 3.4, "median_lifetime_ps": 8.1, "percent_of_heat_capacity_that_carries_half_the_heat": 4.2}, "heat_carriers_along_the_best_direction": {"median_speed_km_per_s": 2.8, "median_lifetime_ps": 8.0, "percent_of_heat_capacity_that_carries_half_the_heat": 2.6}, "heat_carriers_along_the_worst_direction": {"median_speed_km_per_s": 1.5, "median_lifetime_ps": 15, "percent_of_heat_capacity_that_carries_half_the_heat": 0.56}, "frequency_below_which_heat_is_carried_cm-1": {"50%": 111, "90%": 213}, "percent_of_heat_by_frequency_cm-1": {"0 to 50": 24, "50 to 100": 22, "100 to 150": 21, "150 to 200": 20, "200 to 250": 5, "250 to 300": 3, "300 to 350": 2, "over 350": 4}, "percent_of_heat_by_branch": {"1": 9, "2": 17, "3": 12, "4": 5, "5": 6, "6": 10, "7 to 18": 41}, "modes_that_carry_the_most_heat": [{"branch": 3, "at": "q = (0, 1/17, 0)", "equivalent_wavevectors": 2, "frequency_cm-1": 34, "speed_km_per_s": 6.7, "lifetime_ps": 140, "percent_of_heat": 2.7}, {"branch": 2, "at": "q = (0, 1/17, 0)", "equivalent_wavevectors": 2, "frequency_cm-1": 19, "speed_km_per_s": 3.8, "lifetime_ps": 360, "percent_of_heat": 2.3}, {"branch": 2, "at": "q = (1/9, 1/17, 0)", "equivalent_wavevectors": 4, "frequency_cm-1": 29, "speed_km_per_s": 3.6, "lifetime_ps": 130, "percent_of_heat": 1.4}, {"branch": 2, "at": "q = (1/9, 0, 0)", "equivalent_wavevectors": 2, "frequency_cm-1": 20, "speed_km_per_s": 3.6, "lifetime_ps": 200, "percent_of_heat": 1.3}, {"branch": 3, "at": "q = (1/9, 0, −1/7)", "equivalent_wavevectors": 2, "frequency_cm-1": 39, "speed_km_per_s": 6.1, "lifetime_ps": 58, "percent_of_heat": 1.1}, {"branch": 4, "at": "q = (1/9, 1/17, 0)", "equivalent_wavevectors": 4, "frequency_cm-1": 49, "speed_km_per_s": 6.2, "lifetime_ps": 29, "percent_of_heat": 0.9}, {"branch": 3, "at": "q = (1/9, 0, 0)", "equivalent_wavevectors": 2, "frequency_cm-1": 38, "speed_km_per_s": 6.5, "lifetime_ps": 34, "percent_of_heat": 0.7}, {"branch": 2, "at": "q = (1/9, 2/17, −1/7)", "equivalent_wavevectors": 4, "frequency_cm-1": 40, "speed_km_per_s": 2.8, "lifetime_ps": 140, "percent_of_heat": 0.7}], "heat_capacity_weighted_anharmonic_linewidth_percent_of_frequency": 1.2, "cubic_forces_at_classical_thermal_displacements_percent_of_harmonic": 17, "four_phonon_percent_of_heat_carrying_phonons_scattering": 21, "tunnelling_percent_of_conductivity": 1}, "structure": {"cell": {"a": 6.875, "b": 3.97, "c": 8.817, "beta": 108}, "sites": [["Zn", "4i", 0.166, 0, 0.3631], ["Si", "4i", 0.3151, 0, 0.955], ["P", "4i", 0.1859, 0, 0.6851]], "relaxed_in": "r²SCAN", "starting_structure": "a calculated one from the Alexandria database"}, "ground_state": {"method": "r²SCAN", "program": "dft", "energy_above_hull_meV_per_atom": 67, "magnetic_order": "none"}, "notes_on_the_results": {"notes": ["The direction of the lowest principal value lies 1° from the normal to a and b.", "The conductivity would be 42% higher without four-phonon scattering, and 8% lower in the relaxation-time approximation. The rise without four-phonon scattering is more than those collisions' share suggests, partly since it rests on modes with little other scattering, which are sampled coarsely.", "Our own correction for the longest sound waves, which phono3py's mesh samples poorly, gives 6% of the conductivity.", "By the fitted force constants, the lowest optical mode at Γ is 35 cm⁻¹, moving the atoms mostly along b, with 67% of its kinetic energy on Zn and 33% on P; and the lowest mode of the waves that double the cell, at q = (0, 0, 1/2), is 12 cm⁻¹, moving the atoms mostly along b, with 63% of its kinetic energy on Zn and 34% on P. Under 40 cm⁻¹ the fit can be off by tens of cm⁻¹, and can hide a weak instability. A mode can be low because its atoms are heavy, so these shares needn't show which atom is held most loosely.", "In its harmonic spectrum, by frozen waves, a mode at Γ or on the zone's boundary is too soft, beside the calculation's noise, to be sure of its frequency or that it's real.", "The remaining notes are on the crystal's structure and ground state.", "The ground state's bands, in r²SCAN, touch or overlap only slightly, and that functional can close a real gap."]}, "run_times": {"this_property": ["Drawing of randomly displaced supercells: 1 s on 4 vCPUs (Intel Xeon).", "r²SCAN single point, 216 runs: from 4 s (18 atoms, 63 k-points) to 23 s (30 atoms, 72 k-points) on 16 vCPUs (AMD EPYC), summing to 33 min.", "r²SCAN single point, 32 runs (18 atoms, 48 k-points): 13 to 18 s each on 4 vCPUs (AMD EPYC), summing to 8.2 min.", "phono3py and FourPhonon, phonon Boltzmann transport with three-phonon scattering and randomly sampled four-phonon processes, after a fit of force constants to given forces (6 atoms, 2,142 three-phonon q-points): 7.8 min on 16 vCPUs (AMD EPYC).", "Together these used 11 vCPU-hours."]}}